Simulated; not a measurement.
{"formula": "EuZrF7", "space_group": "P2_1", "property": "Bader charges", "method": {"name": "r²SCAN, with Bader's analysis of the density", "program": "our DFT code", "known_error": "In our tests on over 100 crystals, our DFT code's and VASP's mean charges of an element differed by 0.01 e in the median, and by about 0.3 e at most, in perchlorates, where our DFT code's match a calculation with all the electrons."}, "notes": ["A Bader charge is not an oxidation state: in a salt it's usually smaller, and in an alloy it also counts how the atoms share the space.", "Our own script averages the atoms' charges, and gives any maximum of the density on a bond between two like atoms of a non-metal or metalloid to those atoms.", "The remaining notes are on the crystal's structure and ground state.", "r²SCAN puts Eu's filled 4f levels too high, which narrows the gap of a compound of divalent Eu or closes it, and its volume can be 5% too small. It also binds trivalent Eu too weakly, by about 0.6 eV for each Eu atom beyond its usual error, in our test against measurement.", "Beside the open 4f shell of trivalent Ce, Eu or Yb, the gap in r²SCAN usually opens at the 4f levels, and was 4 to 8 times too narrow in our tests on five oxides.", "r²SCAN can choose the wrong magnetic order, or give one to a crystal that really has none."], "caution": "The crystal's structure or ground state is in some doubt; see the notes after the results.", "structure": {"cell": {"a": 6.172, "b": 5.791, "c": 8.317, "beta": 102.74}, "sites": [["Eu", "2a", 0.1531, 0, 0.1876], ["Zr", "2a", 0.3149, 0.9902, 0.7257], ["F", "2a", 0.0477, 0.3112, 0.0268], ["F", "2a", 0.0695, 0.2235, 0.7137], ["F", "2a", 0.1043, 0.7191, 0.7078], ["F", "2a", 0.2638, 0.0006, 0.4788], ["F", "2a", 0.3598, 0.9866, 0.9724], ["F", "2a", 0.4461, 0.2511, 0.2659], ["F", "2a", 0.4384, 0.7259, 0.2564]], "relaxed_in": "r²SCAN", "starting_structure": "a calculated one from the Materials Project"}, "values": {"mean_charges_e": {"Eu": 2.38, "Zr": 2.91, "F": -0.76}, "mean_basin_volumes_Å3": {"Eu": 14.3, "Zr": 9.9, "F": 16.0}}, "ground_state": {"method": "r²SCAN", "program": "our DFT code", "energy_above_hull_meV_per_atom": 23, "magnetic_order": "ferromagnetic", "kind_of_order_is_decided_in_this_method": false}, "notes_on_the_results": {"notes": ["The basins leave out 6% of the cell, where the density is under 0.001 electrons per bohr³.", "The remaining notes are on the crystal's structure and ground state.", "Another structure of this formula, one built by analogy in space group P2_1/c, lies 6 meV per atom below the crystal.", "Its Eu has a moment of about 6 μB, which marks it as trivalent, or nearly so. The real trivalent ion has no moment in its ground state, since its orbital moment, which is left out here, cancels its spin. r²SCAN also puts its one empty majority-spin 4f level at or just above the Fermi level, which closes any real gap or makes it far too narrow.", "The magnetic order is undecided, since the lowest states are too close to rank with confidence."]}, "run_times": {"this_property": ["Our DFT code, r²SCAN single point with Bader charges (18 atoms, 144 k-points, spin-polarised): 2.1 min on 16 vCPUs (Intel Xeon)."]}}